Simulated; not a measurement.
{"formula": "C14H8S4", "space_group": "Cc", "property": "relaxed structure and formation energy", "method": {"name": "r²SCAN+rVV10", "program": "dft", "known_error": "On molecular and organic crystals with hydrogen in our tests, none with a Hubbard U, it put 14 formation energies 0.1 eV per atom below their measured enthalpies, and made volumes 5% too small, on average. Its competing phases and elements may have used any of our builds. Put on one zero, their energies agreed within 0.13 meV per atom in nine of ten, but about one magnetic run in fifty ended in another state."}, "notes": ["The hull is built from a list of measured and predicted phases of these elements, in the same method. Most of those were relaxed by a learned potential and then loosely by DFT, which in a few left the potential's cell as it was.", "The formation energy leaves out zero-point energy, which matters with so much hydrogen.", "The cohesive energy is relative to free atoms, and not to free molecules.", "An organic compound can lie far above the hull and still keep, since its bonds change only over high barriers.", "The groups are judged by their atoms' distances, and leave out bonds to metals.", "A label such as C1 counts that element's sites, in the structure's order.", "The formation energy is relative to graphite, H₂ molecules and orthorhombic S₈.", "Our list of phases has no other structure of this formula, so none was compared.", "In a crystal of molecules, the gap in r²SCAN+rVV10 was typically 35 to 45% narrower than by G₀W₀ in our tests."], "structure": {"cell": {"a": 15.15, "b": 11.358, "c": 7.718, "beta": 112.62}, "sites": [["C", "4a", 0, 0.0125, 0], ["C", "4a", 0.0096, 0.4248, 0.5341], ["C", "4a", 0.0263, 0.3132, 0.6181], ["C", "4a", 0.0313, 0.2395, 0.1539], ["C", "4a", 0.0898, 0.0647, 0.0547], ["C", "4a", 0.1054, 0.1774, 0.1313], ["C", "4a", 0.1823, 0.3693, 0.5737], ["C", "4a", 0.268, 0.366, 0.5576], ["C", "4a", 0.3487, 0.0802, 0.0201], ["C", "4a", 0.3652, 0.1909, 0.1037], ["C", "4a", 0.4209, 0.0215, 0.9859], ["C", "4a", 0.426, 0.4264, 0.5245], ["C", "4a", 0.4418, 0.3126, 0.6009], ["C", "4a", 0.4542, 0.2443, 0.1547], ["H", "4a", 0.0437, 0.3271, 0.2142], ["H", "4a", 0.1473, 0.0155, 0.038], ["H", "4a", 0.1753, 0.2181, 0.1755], ["H", "4a", 0.2792, 0.0387, 0.9793], ["H", "4a", 0.3087, 0.2376, 0.1283], ["H", "4a", 0.408, 0.0642, 0.4193], ["H", "4a", 0.4673, 0.33, 0.2214], ["H", "4a", 0.4881, 0.4247, 0.9405], ["S", "4a", 0.1063, 0.4917, 0.5025], ["S", "4a", 0.1414, 0.2557, 0.6781], ["S", "4a", 0.3116, 0.4847, 0.4681], ["S", "4a", 0.3447, 0.2441, 0.6284]], "relaxed_in": "r²SCAN+rVV10", "before_relaxation": {"source": "a measured one from the Crystallography Open Database", "space_group": "Cc", "cell": {"a": 15.154, "b": 11.571, "c": 8.027, "beta": 111.64}, "sites": [["C", "4a", 0, 0.0148, 0], ["C", "4a", 0.0103, 0.4255, 0.5359], ["C", "4a", 0.0275, 0.3157, 0.6232], ["C", "4a", 0.0316, 0.2321, 0.1587], ["C", "4a", 0.089, 0.0612, 0.0522], ["C", "4a", 0.1052, 0.1742, 0.135], ["C", "4a", 0.1835, 0.3716, 0.5752], ["C", "4a", 0.2689, 0.3689, 0.5601], ["C", "4a", 0.3492, 0.081, 0.0232], ["C", "4a", 0.3668, 0.1886, 0.1074], ["C", "4a", 0.4205, 0.0244, 0.9894], ["C", "4a", 0.4274, 0.4264, 0.528], ["C", "4a", 0.4434, 0.3165, 0.6061], ["C", "4a", 0.4552, 0.2401, 0.1592], ["H", "4a", 0.0419, 0.305, 0.2111], ["H", "4a", 0.1381, 0.021, 0.0349], ["H", "4a", 0.1652, 0.2075, 0.1721], ["H", "4a", 0.2894, 0.0477, 0.99], ["H", "4a", 0.318, 0.2264, 0.1293], ["H", "4a", 0.4088, 0.0479, 0.4351], ["H", "4a", 0.4662, 0.3112, 0.2173], ["H", "4a", 0.4882, 0.4428, 0.9448], ["S", "4a", 0.106, 0.4894, 0.4983], ["S", "4a", 0.1425, 0.2607, 0.6789], ["S", "4a", 0.3123, 0.4818, 0.4657], ["S", "4a", 0.3471, 0.2501, 0.6374]]}}, "values": {"formation_energy_eV_per_atom": 0.1, "energy_above_hull_meV_per_atom": 199, "cohesive_energy_eV_per_atom": 5.24, "band_gap_eV": 2.05, "gap_is_direct": false, "least_direct_gap_eV": 2.06, "density_g_per_cm3": 1.65, "volume_Å3_per_atom": 11.79, "magnetic_order": "none", "covalent_groups_of_non_metals_per_formula_unit": {"C14H8S4": 1}, "dimensions_of_bonding": 0, "is_polar": true, "nearest_neighbours_Å": {"C–H": 1.08, "C–C": 1.35, "C–S": 1.75}, "neighbours": {"C1, C4, C5, C6, C9, C10, C11 and C14": "1 H at 1.08 Å and 2 C at 1.39 Å (C–C–C 119 to 120°)", "C2, C3, C12 and C13": "2 C at 1.39 to 1.40 Å (120° apart) and 1 S at 1.75 Å", "C7 and C8": "1 C at 1.35 Å and 2 S at 1.75 to 1.76 Å", "H1, H2, H3, H4, H5, H6, H7 and H8": "1 C at 1.08 Å", "S1, S2, S3 and S4": "2 C at 1.75 to 1.76 Å (95 to 96° apart)"}, "lowest_mixture_of_other_formulas": [{"formula": "C", "share_of_atoms": 0.462}, {"formula": "CH4", "space_group": "I-43m", "share_of_atoms": 0.385, "formation_energy_eV_per_atom": -0.258, "structure_is_from": "the Materials Project"}, {"formula": "S", "share_of_atoms": 0.154}], "energy_above_that_mixture_meV_per_atom": 199}, "measured": ["Measured at 300 K: a = 15.154 Å, b = 11.571 Å, c = 8.027 Å and β = 111.64° (Brillante et al., CrystEngComm, 2008; COD 7202370). The relaxed volume is 6.3% smaller. In the measured cell, the relaxed fractional coordinates put every atom but H within 0.09 Å of its measured place, and every H within 0.26 Å. A measured place of H is often rough, above all where it was found with X-rays, which hardly see H and put it too near the atom that it is bonded to.", "Measured: volume 12.58 Å³/atom (300 K, diffraction)."], "notes_on_the_results": {"notes": ["DFT reaches this structure both by itself and after a learned potential has taken the relaxation's first steps. No distortion of lower symmetry was looked for, except any that an order of spins or orbitals brings, so the crystal may be unstable against one.", "Its volume ends 6% smaller than in the measured structure from which it began. The calculation leaves out thermal and zero-point expansion.", "The strongest bonds, judged by their lengths, form separate C₁₄H₈S₄ groups, and the shortest contact between those is H–H at 2.20 Å. Between atoms other than H it is C–S at 3.36 Å.", "No moments survive from a start with parallel spins.", "The band gap is indirect, from a point near k = (0, 0.59, 0) to a point near k = (0.2, 0.54, 0.25). At their nearest, the two edges' k-points lie 0.27 Å⁻¹ apart. The least direct gap lies at a point near k = (0.14, 0.57, 0.09). Here k is in the reciprocal axes of the conventional cell."]}, "run_times": {"relaxation_and_ground_state": ["The learned potential PET-MAD, first guess at the structure, which DFT may not use (52 atoms): 46 s on 4 vCPUs (AMD EPYC).", "r²SCAN+rVV10 single point, 2 runs (52 atoms, 18 k-points, spin-polarised): 15 to 27 s each on 16 vCPUs (AMD EPYC).", "r²SCAN+rVV10 relaxation, 5 runs (52 atoms): from 10 s (18 k-points, 2 steps) to 34 s (75 k-points, 2 steps) on 16 vCPUs (AMD EPYC), summing to 1.7 min.", "r²SCAN+rVV10 single point with band energies, 3 runs (52 atoms, 18 k-points): from 22 s (bands at 52 k-points) to 32 s (bands at 43 k-points) on 16 vCPUs (AMD EPYC), summing to 78 s.", "Together these used 62 vCPU-minutes."]}}